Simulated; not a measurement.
{"formula": "Cs7Au5O2", "space_group": "Immm", "property": "Mössbauer parameters", "of": {"nucleus": "197Au"}, "method": {"name": "r²SCAN", "program": "dft", "known_error": "Those of linear gold(I) were 11 to 38% too small, and those of square-planar gold(III) up to 1.9 mm/s off, most of all where the measured one is near zero."}, "notes": ["Spin–orbit coupling is left out, which can move the gradients at and beside Au. In our tests it moved some heavy elements' by next to nothing, and Bi's in Bi₂Se₃ by over half.", "The line was fitted to shifts from −1.47 to +2.45 mm/s, so one outside that range may be further off.", "The remaining notes are on the crystal's structure and ground state.", "In an intermetallic compound, boride, carbide or silicide of a transition metal, the gap in r²SCAN can be too wide as well as too narrow.", "With spin–orbit coupling a gap in r²SCAN is usually too narrow, so it needn't be nearer the real one than the gap without."], "values": {"sites": {"Au1": {"isomer_shift_mm_per_s": null, "quadrupole_splitting_mm_per_s": -6.37, "Vzz_1e21_V_per_m2": -60.0, "asymmetry": 0.03, "Vzz_axis": "along b (towards a neighbouring O)"}, "Au2": {"isomer_shift_mm_per_s": null, "quadrupole_splitting_mm_per_s": 0.33, "Vzz_1e21_V_per_m2": 2.83, "asymmetry": 0.79, "Vzz_axis": "along b"}, "Au3": {"isomer_shift_mm_per_s": null, "quadrupole_splitting_mm_per_s": 0.14, "Vzz_1e21_V_per_m2": 1.27, "asymmetry": 0.4, "Vzz_axis": "along b"}}}, "structure": {"cell": {"a": 6.03, "b": 9.663, "c": 17.235}, "sites": [["Cs", "2a", 0, 0, 0], ["Cs", "4h", 0, 0.2093, 0.5], ["Cs", "8l", 0, 0.2801, 0.1687], ["Au", "2d", 0.5, 0, 0.5], ["Au", "4i", 0, 0, 0.3133], ["Au", "4j", 0.5, 0, 0.1467], ["O", "4g", 0, 0.2918, 0]], "relaxed_in": "r²SCAN", "starting_structure": "a measured one from the Crystallography Open Database"}, "ground_state": {"method": "r²SCAN", "program": "dft", "energy_above_hull_meV_per_atom": 0, "magnetic_order": "none"}, "notes_on_the_results": {"notes": ["The parameters are for atoms at rest. Velocities are for the γ ray of 77.3 keV. The splitting has the sign of eQVzz, for the ground level's tabulated quadrupole moment Q of +547 mb (Stone, IAEA, INDC(NDS)-0833, 2021). A site's number counts its element's sites in the structure's order.", "At Au1 the isomer shift comes out as +4.57 mm/s.", "At Au2 the isomer shift comes out as +8.38 mm/s.", "At Au3 the isomer shift comes out as +7.85 mm/s.", "By Löwdin's projections in the DFT code, Au1's d orbitals hold 9.44 electrons, and dxy + dx²−y² − (dxz + dyz)/2 − dz² is +0.40, with z along the axis of Vzz; Au2's d orbitals hold 9.83 electrons, and dxy + dx²−y² − (dxz + dyz)/2 − dz² is +0.01, with z along the axis of Vzz; Au3's d orbitals hold 9.84 electrons, and dxy + dx²−y² − (dxz + dyz)/2 − dz² is 0.00, with z along the axis of Vzz. These counts move charge from anions to cations, so they compare only between sites with like neighbours, and to about 0.03 electron. A positive imbalance makes Vzz more positive, but uneven p orbitals, which aren't counted, often outweigh it.", "The isomer shift is against a source in Pt, from the density at the nucleus by a straight line that is fitted to the measured shifts of 12 sites. It misses those by nearly a fifth of their range, so the shift isn't given as a value."]}, "run_times": {"this_property": ["r²SCAN single point with electric field gradients (14 atoms, 96 k-points): 66 s on 4 vCPUs (Intel Xeon).", "r²SCAN single point (14 atoms, 96 k-points): 32 s on 4 vCPUs (AMD EPYC).", "Together these used 6.5 vCPU-minutes."]}}